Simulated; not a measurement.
{"material": "amorphous Cu₆₄P₂₃Ti₁₃", "nominal_atomic_percent": {"Cu": 64.0, "P": 23.0, "Ti": 13.0}, "how_its_cells_were_made": "The learned potential PET-MAD-S 1.6 cooled 6 melts of about 100 atoms (starting temperature 1600 to 2000 K) at 17 to 22 K/ps, with its pressure corrected to DFT's, to 45% of their starting temperature, and then to 300 K in a few ps. VASP, in r²SCAN at one k-point, without spin, then relaxed each glass's atoms and volume at 0 K. So fast a quench leaves more disorder than a real glass has, and the composition may really crystallise or unmix.", "caution": "Some of these results are doubtful; see the notes after them.", "cell": "Number 5 of 6. One cell's values scatter about the glass's.", "atoms_in_the_cell": {"Cu": 63, "P": 23, "Ti": 13}, "structure": {"method": "A learned potential's quench, relaxed in r²SCAN by VASP.", "cubic_cell_side_angstrom": 10.884, "positions_angstrom": {"Cu": [[5.11, 7.75, 0.73], [6.23, 5.46, 1.32], [0.3, 0.77, 1.83], [6.92, 1.62, 4.46], [1.11, 6.65, 8.78], [4.86, 1.72, 10.78], [5.93, 3.64, 5.95], [1.7, 7.6, 6.41], [5.25, 8.02, 9.06], [4.26, 7.45, 5.91], [8.17, 5.63, 3.35], [10.84, 10.84, 10.4], [4.03, 1.06, 8.59], [1.72, 5.55, 0.03], [1.35, 4.81, 6.89], [8.47, 0.49, 2.34], [9.15, 8.37, 7.0], [6.96, 4.41, 8.09], [8.92, 3.62, 9.44], [5.47, 1.37, 6.58], [10.24, 5.76, 10.47], [10.1, 1.93, 3.77], [4.78, 5.38, 7.31], [9.96, 3.62, 6.96], [4.24, 0.27, 4.12], [7.5, 6.88, 8.47], [8.67, 4.63, 0.98], [2.29, 2.66, 9.26], [5.8, 10.39, 8.53], [4.24, 10.01, 10.47], [10.26, 0.01, 7.66], [8.49, 3.6, 4.82], [8.1, 2.94, 2.53], [5.05, 5.73, 9.97], [0.49, 4.25, 9.04], [3.3, 3.14, 7.06], [2.94, 0.53, 6.39], [9.78, 5.8, 7.79], [2.91, 4.97, 8.87], [10.72, 1.99, 9.26], [2.13, 9.46, 4.63], [4.77, 3.46, 9.01], [1.69, 0.37, 8.65], [7.33, 0.7, 0.05], [3.05, 7.62, 10.26], [6.85, 3.16, 0.11], [6.17, 1.65, 2.08], [0.99, 2.17, 7.06], [3.41, 3.75, 0.23], [9.41, 2.18, 0.6], [10.39, 5.35, 5.24], [6.47, 1.86, 8.82], [6.12, 3.89, 3.51], [7.81, 2.46, 6.87], [3.34, 9.45, 8.06], [0.59, 9.01, 8.69], [1.66, 3.26, 4.9], [0.84, 3.19, 0.42], [5.08, 9.86, 6.19], [10.23, 4.33, 2.9], [7.97, 5.68, 6.08], [3.86, 4.57, 4.69], [2.4, 1.06, 0.28]], "P": [[4.37, 8.96, 4.17], [7.34, 5.29, 10.14], [8.59, 1.17, 8.89], [7.75, 10.32, 4.22], [0.99, 2.75, 2.69], [9.21, 9.92, 0.73], [9.78, 1.55, 5.92], [9.79, 7.59, 9.18], [10.04, 6.39, 1.78], [0.58, 9.67, 2.95], [3.35, 7.04, 8.01], [4.26, 0.46, 1.7], [1.99, 9.74, 10.48], [3.84, 2.23, 5.1], [6.45, 9.39, 10.7], [6.81, 8.69, 7.33], [6.8, 7.37, 2.44], [1.88, 5.78, 4.94], [9.47, 7.44, 4.99], [4.39, 4.46, 2.14], [5.79, 5.82, 5.22], [1.24, 9.9, 6.65], [2.4, 7.04, 1.6]], "Ti": [[9.04, 8.54, 2.77], [2.03, 4.95, 2.65], [2.85, 9.37, 1.97], [10.15, 10.04, 5.02], [3.36, 2.4, 2.73], [8.13, 7.47, 0.36], [0.32, 8.27, 0.57], [6.07, 9.72, 2.39], [6.95, 8.05, 4.86], [4.48, 6.76, 3.1], [0.65, 7.29, 3.5], [7.78, 10.83, 6.63], [8.42, 9.62, 9.28]]}}, "density": {"method": "The volume that VASP's r²SCAN gave after the learned potential's quench.", "known_error": "Against 31 measured amorphous metals it was 3% high on average, and its root-mean-square error in a change was 9%.", "g_per_cm3": 6.87}, "resistivity": {"method": "Calculated by the Kubo–Greenwood formula, in r²SCAN without spin, by our plane-wave PAW DFT code, at 500 eV on a shifted 3×3×3 mesh. The formula's delta function is broadened to a half-width of 0.1 eV at 1/e of its height. The conductivity is averaged over the axes. The structure is VASP's relaxed one, with no thermal motion, so the temperature enters only by the Fermi function. Spin–orbit coupling, localisation beyond the cell, and a real sample's impurities, voids and surfaces are left out.", "known_error": "It narrowly missed our bar on 93 measured amorphous metals with under 40% of Mn, Fe and Co. It was about 10% low on average, and the root-mean-square error of the logarithm was 26% (32% among films), against 53% for one constant. By a split made afterwards, the 71 that are based on transition metals give 21% against 28%, with 83% of clearly different pairs in the right order, where our bar is 85%. All ten that measure over 300 µΩ cm came out at 0.4 to 0.7 of that. Only one of the 93 held nitrogen, and none was a boride or phosphide of an early transition metal.", "cautions": ["Some of these results are doubtful; see the notes after them."], "at_300_k_microohm_cm": 189.0, "at_other_broadenings_microohm_cm": {"0.05 eV": 237.0, "0.2 eV": 175.0, "0.4 eV": 181.0}, "notes_on_the_results": {"cautions": ["Halving or doubling the broadening changes it by over a fifth, so it isn't converged.", "Among the checked alloys that were calculated at 100 to 200 µΩ cm, one constant did as well as this method (22%), so a small difference from another such alloy may not be real."]}}, "density_of_states": {"method": "Our sums over the same levels, in r²SCAN without spin, by our plane-wave PAW DFT code, each broadened by exp(−x²/s²) with s = 0.15 eV, and counting both spins.", "known_error": "It wasn't checked against measurements. A measured Sommerfeld coefficient is larger than the bare one, by the electrons' coupling to vibrations and spins.", "at_the_fermi_level_per_ev_and_atom": 0.37}, "notes_on_the_results": {"caution": ["Some or all of this alloy's cells have partly unmixed, into domains about as wide as a cell. So the values can depend on the cell's size, and needn't be a uniform glass's."]}, "run_times": ["r²SCAN ground state and Kubo–Greenwood sums in our DFT code (99 atoms): 211 s on 16 vCPUs (AMD EPYC)."]}